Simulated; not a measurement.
{"formula": "AgCu3In4Te8", "space_group": "P1", "property": "surface energy and band edges", "of": {"face": "(1 2 0)", "terminations": ["3 Te, with 5 Te at 0.23 Å beneath it as cut", "AgCu3In4, with 5 Te at 0.82 Å beneath it as cut"]}, "method": {"name": "r²SCAN+rVV10 on a slab", "program": "dft"}, "notes": ["The cut breaks 2.9 In–Te (2.81 to 2.83 Å), 2.2 Cu–Te (2.56 to 2.58 Å) and 0.7 Ag–Te (2.76 Å) bonds per nm², for the two new faces together.", "The slab's two sides differ, so its energy and stress are their means, and any pair of numbers is in the order of the terminations.", "The slab is bare and stoichiometric. A learned potential (PET-OMat) chose its cut.", "The values leave out spin–orbit coupling.", "The remaining notes are on the crystal's structure and ground state.", "The ground state's two gaps alone don't show whether spin–orbit coupling has inverted the bands.", "r²SCAN+rVV10 puts Cu's and Ag's filled d levels too high, so such a compound's gap is typically 0.6 to 1.1 eV too narrow, and can close.", "With spin–orbit coupling a gap in r²SCAN+rVV10 is usually too narrow, unless the bands are inverted, so it needn't be nearer the real one than the gap without."], "caution": "Some of these results are doubtful; see the notes after them.", "structure": {"cell": {"a": 6.255, "b": 7.669, "c": 11.719, "alpha": 77.33, "beta": 74.52, "gamma": 65.94}, "sites": [["Ag", "1a", 0, 0, 0], ["Cu", "1a", -0.002, 0.5024, 0.4978], ["Cu", "1a", 0.7463, 0.1274, 0.3798], ["Cu", "1a", 0.7517, 0.6254, 0.8675], ["In", "1a", 0.2471, 0.3764, 0.1273], ["In", "1a", 0.2506, 0.8768, 0.6197], ["In", "1a", 0.5002, 0.2561, 0.7444], ["In", "1a", 0.4981, 0.7466, 0.2529], ["Te", "1a", 0.0875, 0.813, 0.4357], ["Te", "1a", 0.1013, 0.3305, 0.9322], ["Te", "1a", 0.3682, 0.2085, 0.5452], ["Te", "1a", 0.4005, 0.6872, 0.0475], ["Te", "1a", 0.6386, 0.064, 0.1994], ["Te", "1a", 0.6573, 0.5658, 0.6828], ["Te", "1a", 0.8674, 0.9218, 0.8163], ["Te", "1a", 0.8731, 0.4206, 0.3301]], "relaxed_in": "r²SCAN+rVV10", "starting_structure": "a calculated one from the Materials Project", "slab": {"atoms": 80, "thickness_A": 18.1, "surface_cell": {"a": 11.71, "b": 11.72, "gamma": 98.1}}}, "values": {"mean_surface_energy_J_per_m2": null, "ionisation_energy_eV": null, "electron_affinity_eV": null}, "ground_state": {"method": "r²SCAN+rVV10", "program": "dft", "energy_above_hull_meV_per_atom": 2, "magnetic_order": "none"}, "notes_on_the_results": {"notes": ["As cut, the slab seems to have an electric field inside, from a polar cut or from charge that passes between its sides, and it wasn't relaxed. Another termination of this face needn't have one. Such a field tilts a slab's levels, and makes its energy depend on its thickness. So its figures are unreliable, and none is given as a value."], "on_the_method": {"known_error": "None applies, since it gives no value."}}, "run_times": {"this_property": ["The learned potential PET-OMat, first guess at the structure, which DFT may not use (16 atoms): 7 s on 4 vCPUs (AMD EPYC).", "The learned potential PET-OMat, screening and relaxations of candidate slabs, 5 runs (at most 128 atoms): from 87 s (1 face) to 6.0 min (20 faces) on 16 vCPUs (AMD EPYC), summing to 13 min.", "r²SCAN+rVV10 single point, 31 runs: from 21 s (16 atoms, 80 k-points) to 12 min (128 atoms, 15 k-points, cell with vacuum) on 16 vCPUs, summing to 1.7 h.", "r²SCAN+rVV10 single point, 2 runs (16 atoms): 85 s (64 k-points) and 2.5 min (96 k-points) on 4 vCPUs (Intel Xeon).", "r²SCAN+rVV10 relaxation in a fixed cell, 8 runs (cell with vacuum): from 73 s (48 atoms, 6 k-points, 5 steps) to 6.7 min (128 atoms, 4 k-points, 7 steps) on 16 vCPUs (AMD EPYC), summing to 27 min.", "r²SCAN+rVV10 single point with band energies, 6 runs: from 15 s (16 atoms, 40 k-points, bands at 1 k-point) to 11 min (128 atoms, 6 k-points, bands at 10 k-points, cell with vacuum) on 16 vCPUs (AMD EPYC), summing to 33 min.", "HSE06 single point with band energies (16 atoms, 32 k-points, bands at 3 k-points): 53 s on 32 vCPUs (AMD EPYC).", "HSE06 single point (16 atoms, 32 k-points): 6.6 min on 32 vCPUs (AMD EPYC).", "HSE06 single point, 2 runs (48 atoms, 6 k-points, cell with vacuum): 9.2 to 15 min each on 16 vCPUs.", "Together these used 58 vCPU-hours.", "These runs were for 8 cuts of its faces together."]}}